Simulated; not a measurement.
{"property": "XPS core-level shifts at a defect", "host": "monoclinic ZrO₂", "formula": "ZrO2", "space_group": "P2_1/c", "defect": "F on a site of O next to La on a site of Zr", "symbol": "F_O–La_Zr(0)", "charge": 0, "series": ["Core-level shifts of F in monoclinic ZrO₂", "Core-level shifts of the host's atoms around a guest on a site of O next to La on a site of Zr in monoclinic ZrO₂"], "method": "Every value is calculated by DFT, and not measured, in the plane-wave PAW program VASP 6.6.1. The cell has 144 sites, on a lattice from r²SCAN in our DFT code, with one mean-value k-point, a cutoff of 410 eV and the PAW files F, La, O and Zr_sv. The start is the lowest state of this charge in an earlier search of many sites, shapes and spins, in r²SCAN and HSE06. Its relaxation is in the meta-GGA r²SCAN, as a closed shell. That state's bonds, charges and core levels are used to choose at most three atoms, within 5.5 Å of the defect. On that structure, r²SCAN, the screened hybrid HSE06 and the GGA PBEsol give each one's binding energy as the difference of two total energies (ΔSCF), without and with a whole core hole. Its electron leaves the cell, the valence electrons relax, and the atoms and the other core electrons are held. The hole has no spin, and there is no spin–orbit coupling. Such an energy holds a constant of the PAW file, so only its shift is given, from a reference in the same supercell. Our own code aligns each cell with the perfect one by its far atoms' core levels, and takes out the potential of a charged defect's images, as Kumagai and Oba's point charges (Phys. Rev. B 89, 195205) in the crystal's calculated static permittivity. Bader charges are from critic2, with the smooth valence density summed in the whole density's basins, so they can differ from all-electron ones. The warm-ups start from neutral atoms' density, which in a charged cell draws a harmless warning from VASP's mixer (BRMIX).", "definitions": "A positive shift is to a higher binding energy. It's that between two peaks of one sample, with one Fermi level, in the limit of few defects. A defect that moves the Fermi level also moves all the peaks together, which isn't counted. A charged defect's own potential is counted, with no screening by free carriers or by a nearby defect of the other sign. The initial-state part is from the Kohn–Sham core level in the ground state, and the screening part is the rest, which is negative where the electrons screen the hole better than at the reference. The final state is the one that an SCF with a closed shell reached, and there are no satellites, widths or intensities. Few atoms lie beside a dilute defect, so a shift doesn't show that its peak could be seen. A small v is a vacancy.", "lab_check": "This method missed its lab check, whose mark was a mean miss of 25%. On 36 shifts of a host's atom with one or two known bonds changed, r²SCAN's mean miss was 0.63 eV, or 56% of the measured shifts' mean size (59% in HSE06 and 52% in PBEsol). Of the 34 that were measured at 0.3 eV or more, it gave 33 the right sign and 1 almost no shift, but it gave the smaller shift of Si–H in silicon the wrong sign. All are lines of O, C, Si, Ge or As, so no metal's line was checked, and none was measured at a lone defect in a bulk crystal. They are of the same bond at a surface, at an interface or in a film, where its strain, screening and charge differ. Our shift was too large in 13 of the 14 where our defect was charged (mostly O–H), and too small in 15 of the 22 where it was neutral. On 6 shifts between two forms of a guest, mostly in heavily doped or implanted samples, r²SCAN's mean miss was 2.55 eV (89%), with every sign right. Most of that miss is from two shifts in SiO₂ between forms of opposite charge, which it made about 2.5 times too large.", "known_error": "In our tests in r²SCAN, a cell about twice as large moved 35 shifts at 16 charged defects by a mean 0.02 eV (1.5% of their mean size) and at most 0.08, and 12 shifts at 6 neutral ones by a mean 0.04 eV (6%) and at most 0.15, at a deep defect in silicon. A cutoff of 600 eV with harder PAW files for the light elements moved 20 shifts by a mean 0.01 eV (0.7%). Like atoms' core levels in the perfect cells differ by up to 0.04 eV, and mostly by under 0.01, so a shift of under 0.1 eV means little. Searching 61 defects again, with three times the random moves, found a lower state at 7 of their 183 stable charges (4%).", "notes": ["La's own line isn't given, as charge that falls into its 4f shell splits that line."], "lines": [{"line": "F 1s", "atom": "F1", "which": "the defect's own F", "neighbours_in_r²SCAN": "2 Zr at 2.19 Å, 1 La at 2.46 Å and 6 O at 2.65 to 2.78 Å", "Bader_charge_in_r²SCAN_e": -0.8, "against": "the line of F_O(+1) in the same crystal", "shift_eV": {"r²SCAN": -0.46, "HSE06": -0.48, "PBEsol": -0.44}, "agreement_between_methods": "The three methods agree on the sign. They span 0.04 eV, or 9% of their mean size.", "parts_in_r²SCAN_eV": {"initial_state": -0.45, "screening": -0.01}, "alignment_and_images_included_in_r²SCAN_eV": -0.09, "reference_sites_in_r²SCAN": [{"neighbours": "3 Zr at 2.17 to 2.30 Å and 6 O at 2.50 to 2.80 Å", "Bader_charge_e": -0.8}]}, {"line": "O 1s", "atom": "O6", "which": "the O whose bonds the defect changes most, or one of several such, which is on or near a site of its own, 2.3 Å from the nearest part of the defect", "neighbours_in_r²SCAN": "2 Zr at 1.99 to 2.11 Å and 1 La at 2.25 Å", "Bader_charge_in_r²SCAN_e": -1.29, "against": "the line of O on the same kind of site in the perfect crystal", "shift_eV": {"r²SCAN": -0.31, "HSE06": -0.33, "PBEsol": -0.29}, "shift_from_the_mean_line_of_all_its_sites_eV": {"r²SCAN": -0.53, "HSE06": -0.58, "PBEsol": -0.51}, "agreement_between_methods": "The three methods agree on the sign. They span 0.04 eV, or 13% of their mean size.", "parts_in_r²SCAN_eV": {"initial_state": -0.34, "screening": 0.03}, "alignment_and_images_included_in_r²SCAN_eV": 0.07, "reference_sites_in_r²SCAN": [{"share": 0.5, "neighbours": "4 Zr at 2.15 to 2.27 Å", "Bader_charge_e": -1.36, "shift_from_the_mean_eV": 0.22}, {"is_this_atom's": true, "share": 0.5, "neighbours": "3 Zr at 2.05 to 2.16 Å", "Bader_charge_e": -1.3, "shift_from_the_mean_eV": -0.22}]}, {"line": "Zr 3d", "atom": "Zr3", "which": "the Zr whose bonds the defect changes most, or one of several such, which is on or near a site of its own, 2.2 Å from the nearest part of the defect", "neighbours_in_r²SCAN": "6 O at 2.06 to 2.18 Å and 1 F at 2.19 Å", "Bader_charge_in_r²SCAN_e": 2.67, "against": "the line of Zr in the perfect crystal", "shift_eV": {"r²SCAN": 0.3, "HSE06": 0.32, "PBEsol": 0.28}, "agreement_between_methods": "The three methods agree on the sign. They span 0.04 eV, or 13% of their mean size.", "parts_in_r²SCAN_eV": {"initial_state": 0.27, "screening": 0.03}, "alignment_and_images_included_in_r²SCAN_eV": 0.07, "reference_sites_in_r²SCAN": [{"neighbours": "7 O at 2.05 to 2.27 Å", "Bader_charge_e": 2.66}]}], "structure_in_r²SCAN": {"shape": "One F lies on a 3-fold site of O, with 2 Zr at 2.19 Å, 1 La at 2.46 Å and 6 O at 2.65 to 2.78 Å. One La lies on a 7-fold site of Zr, with 6 O at 2.25 to 2.43 Å and 1 F at 2.46 Å. Those two atoms are 2.46 Å apart. The site of O that holds F is of kind 2 of 2, which has 3 Zr at 2.05 to 2.16 Å in the perfect crystal.", "largest_force_eV_per_Å": 0.03, "triplet_above_the_closed_shell_at_this_structure_and_k_point_eV": 4.28, "nearest_and_most_shifted_atoms": {"columns": "atom, x, y and z (Å from the defect's middle), Bader charge (e), and initial-state shift (eV; F 1s, O 1s and Zr 3d) from its own site in the perfect crystal, or for one of the defect's own atoms from its reference", "rows": ["F1 -0.413 0.411 -1.083 -0.80 -0.45", "La2 0.413 -0.410 1.083 +2.16 –", "Zr3 0.993 1.967 -1.697 +2.67 +0.27", "Zr4 -2.207 -0.827 -1.261 +2.65 +0.08", "O5 -1.491 -1.481 0.561 -1.30 -0.18", "O6 -0.743 1.411 1.738 -1.29 -0.34", "O7 1.274 -1.939 2.555 -1.35 -0.15", "O8 1.674 -1.969 -0.277 -1.35 -0.10", "O9 2.058 0.907 -0.120 -1.36 -0.13", "O10 1.683 0.820 2.750 -1.35 -0.25", "O11 0.158 1.213 -3.541 -1.30 +0.03", "O12 -0.809 2.952 -1.901 -1.30 +0.06", "O13 -0.816 -2.184 -1.952 -1.31 +0.06", "O14 -2.701 0.728 -2.633 -1.35 +0.08", "O15 -3.115 0.813 -0.001 -1.36 +0.02", "O16 2.497 0.747 -2.672 -1.35 +0.01", "Zr17 -2.473 2.340 1.444 +2.64 -0.17", "O18 -3.205 -1.816 -2.859 -1.35 +0.19", "O19 1.997 3.423 -2.858 -1.35 +0.30", "O20 3.574 -2.213 3.331 -1.30 -0.17"]}, "references": {"F_O(+1)": "One F lies on a 3-fold site of O, with 3 Zr at 2.17 to 2.30 Å and 6 O at 2.50 to 2.80 Å. The site of O that holds F is of kind 2 of 2, which has 3 Zr at 2.05 to 2.16 Å in the perfect crystal."}, "primitive_cell_Å": ["5.1534 0.0000 -0.0098", "0.0000 5.2249 0.0000", "-0.8617 0.0000 5.2606"], "supercell_matrix": [[-1, -2, -1], [1, -2, 1], [-2, 1, 1]], "nearest_image_Å": 12.5}, "run_times": ["r²SCAN relaxation in VASP, with core levels and a triplet's single point, 2 runs (144 atoms): 848 to 1,309 s each on 16 vCPUs (AMD EPYC, Intel Xeon).", "r²SCAN relaxation of the perfect cell in VASP, with core levels and Bader charges (144 atoms): 405 s on 16 vCPUs (AMD EPYC).", "r²SCAN single point in VASP, and its Bader charges in critic2, 3 runs (144 atoms): 207 to 312 s each on 16 vCPUs (AMD EPYC).", "r²SCAN single points without a core hole and with each, in VASP, from a semilocal warm-up, 4 runs (144 atoms): 260 to 797 s each on 16 vCPUs (AMD EPYC).", "HSE06 single point without a core hole, in VASP, from a semilocal warm-up, 3 runs (144 atoms): 1,351 to 1,397 s each on 16 vCPUs (AMD EPYC).", "HSE06 single point with a core hole, in VASP, from a semilocal warm-up, 7 runs (144 atoms): 846 to 1,834 s each on 16 vCPUs (AMD EPYC, Intel Xeon).", "PBEsol single points without a core hole and with each, in VASP, from a semilocal warm-up, 4 runs (144 atoms): 239 to 707 s each on 16 vCPUs (AMD EPYC).", "PBEsol single point without a core hole, in VASP, from a semilocal warm-up (144 atoms): 140 s on 16 vCPUs (AMD EPYC)."]}